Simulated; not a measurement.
{"film": "amorphous In–Ga oxide (In:Ga = 1:5)", "defect": "one H in an oxygen vacancy", "method": "Plane-wave PAW DFT in VASP 6.6.1, with the potentials In_d, Ga_d_GW, Zn, O and H, at 450 eV, in a periodic amorphous cell of about 72 metal atoms, made self-consistent at the one k-point (¼, ¼, ¼). Each run begins with a rough one in PBEsol, which in a charged cell gives a BRMIX warning, as it starts from neutral atoms. Every run is a single point at a structure that r²SCAN relaxed in our DFT code, in a cell that a learned potential had quenched. A defect's structure is a minimum from a search about one site. It needn't be the lowest there, nor its charge the stable one. The cell has one defect for about 100 O, and a uniform background cancels any charge. Its O are matched to the perfect film's by the least movement, which also names any vacant site, and a distance from the defect is from the nearest of that site and its H. r²SCAN and LAK are meta-GGAs, and HSE06 is a screened hybrid. A shift is a core electron's binding energy, as XPS sees it, less its element's mean in the perfect cell. An initial-state shift has no hole, and is that of the depth of r²SCAN's 1s level, for the metals too. A shift with the hole comes from the cost in total energy of taking an electron from one atom's O 1s, In 3d, Ga 2p or Zn 2p shell and out of the cell, while the valence electrons relax, without spin, and the atoms and the other core electrons are held. That cost less the 1s level's depth is set against its mean over eight O, or two atoms of that metal, drawn at random from the perfect cell, and the difference is added to the initial-state shift. A defect's cell is aligned with the perfect one on the levels of the half of the atoms that lie furthest from the defect. The atoms described are any hydroxyl's O, the nearest metal to any H on metal and, where electrons are trapped, the nearby metal or pair of metals whose spheres gain most s electrons in r²SCAN. Beside an H, those must also match the metals that hold the electrons in our DFT code. If that leaves no O or no metal, the most changed one is added, which is that within 4 Å whose 1s level the defect moves most, up or down. In, Ga and Zn count as bonded to O within 2.65, 2.35 and 2.5 Å, and to H within 2.45, 2.2 and 2.25, and H to O within 1.3.", "film's_making": "The film is modelled by 8 cubic, periodic and stoichiometric cells of 180 atoms, with no surface and no hydrogen of their own. A learned potential cooled each from a melt, at 10 K/ps from 1,900 to 700 K, at no pressure. r²SCAN relaxed the cells to zero pressure, though a cube keeps a shear stress of about 1 GPa, and aged them: it put a vacancy (neutral, and +2) or a proton at each O, or a hydride beside each metal atom, relaxed, undid that and relaxed again, and kept any form that was over 0.04 eV lower with no O–O or metal–metal bond. A wider search can still find lower ones. A sputtered or ALD film isn't made so, and its structure may differ.", "known_errors": "An initial-state shift can have the wrong sign beside a defect: in our first 450 or so defects, r²SCAN's hole added 0.4 to 1.0 eV at a hydroxyl, and took 0.3 to 1.0 eV from a metal with trapped electrons, 0.2 ± 0.1 from a hydride's metal and 0.1 ± 0.2 from an O beside a vacancy. Beside a charged defect that was alone, with no free carriers, the shifts would be roughly 0.2 eV higher for each positive charge and lower for each negative one, which can be 100% of them, and that isn't added. The few drawn atoms leave the zero of the shifts with a hole unsure by about 0.04 eV, or 8% of a shift of 0.5 eV. In five defects' cells, a cutoff of 600 eV or four k-points moved r²SCAN's shifts by at most 0.01 eV, or 2% of their mean size. Between gases, such shifts were within about 5% of those of PySCF with all electrons, though each metal had only two or three gases. No larger cell was tried, and no second code has repeated a film.", "lab_check": "Against hydroxyls' measured O 1s shifts in eight crystalline hydroxides and oxyhydroxides, r²SCAN's were 14% (0.16 eV) off on average, mostly too small, which passes our bar of 25%. LAK's and HSE06's were 12% off. In amorphous InGaZnO₄, ZnGa₂O₄ and ZnAl₂O₄, seven separations of O 1s from a metal's line, less the same in that metal's own oxide, were 92% (0.23 eV) off in r²SCAN, which misses that bar, though the sources themselves scatter by 0.1 to 0.3 eV. The shifts of metal–metal bonds in GaSe and InSe had the right sign and were 33% too small, but are too few for a test. No shift at a vacancy or a hydride was checked.", "series": "XPS shifts: single H atoms in oxygen vacancies in amorphous In–Ga oxide (In:Ga = 1:5)", "cell": {"name": "cell 3, site 161", "atoms_with_no_defect": "In12 Ga60 O108", "side_Å": 13.06, "film's_density_g/cm³": 5.5}, "charge": "+1", "hydrogen_is": "H on metal", "metals_about_the_vacant_site_in_the_perfect_film": "Ga3", "atoms_within_4_Å_of_the_defect_or_described_below,_by_their_numbers_in_this_cell,_xyz_in_Å": "the vacant site: 0.68 -0.35 -0.15; H 179: 0.00 0.00 0.00; Ga 18: 0.21 0.81 1.30; Ga 46: 2.54 -1.24 -0.01; O 132: 1.26 -2.35 -0.89; Ga 70: 0.10 -1.51 -2.13; O 83: 2.87 0.62 -0.37; O 106: 0.48 2.60 0.90; O 80: 1.78 0.55 2.26; O 157: -0.95 -0.08 -2.71; O 112: -0.67 -2.21 1.72; O 91: -1.42 -2.22 -1.24; O 78: -0.81 0.42 2.81; O 122: -2.83 -0.23 0.99; O 81: 1.16 1.88 -2.16; O 129: 2.41 -2.07 1.71; Ga 56: 0.26 2.93 -0.89; O 109: 1.80 -1.00 -3.10; Ga 60: -1.99 -1.08 2.46; O 89: -1.50 2.89 -1.37; Ga 24: 3.01 1.72 -1.93; Ga 19: -2.89 -1.20 -1.75; Ga 31: 0.88 -2.76 2.65; O 168: 3.94 -1.91 -1.04; In 11: 3.52 1.46 1.51; Ga 64: 0.08 1.33 -3.59; In 7: -1.25 -3.63 0.29", "about_this_form": ["The film doesn't go back once this defect is undone, so its changes include a lasting rearrangement."], "atoms": [{"line": "O 1s of atom 132", "is": "the most changed O within 4 Å", "neighbours_(and_how_many_O_each_metal_has)": "Ga at 1.89 Å (5 O), Ga at 1.91 Å (4 O), In at 2.20 Å (5 O)", "from_the_defect_Å": 2.2, "in_the_perfect_film": "Ga at 1.93 Å (5 O), In at 2.06 Å (5 O), In at 2.25 Å (5 O)", "moved_from_there_Å": 0.6, "initial-state_shift_in_r²SCAN_eV": 0.45, "of_which_the_change_from_the_perfect_film_eV": 0.79, "shift_with_the_hole_eV": {"r²SCAN": 0.19, "LAK": 0.21, "HSE06": 0.22}}, {"line": "Ga 2p of atom 18", "is": "the nearest metal to an H on metal", "neighbours": "O at 1.85, 1.86 and 1.87 Å; H at 1.55 Å; nearest metal Ga at 3.04 Å", "from_the_defect_Å": 1.55, "in_the_perfect_film": "O at 1.83, 1.84, 1.85 and 1.86 Å; nearest metal Ga at 3.00 Å", "moved_from_there_Å": 0.12, "initial-state_shift_in_r²SCAN_eV": -0.26, "of_which_the_change_from_the_perfect_film_eV": -0.16, "shift_with_the_hole_eV": {"r²SCAN": -0.33, "LAK": -0.38, "HSE06": -0.38}}], "other_atoms_within_4_Å": {"columns": "the atom (and its neighbours), its distance from the defect in Å, its initial-state shift in r²SCAN, and the change in that from the perfect film, in eV", "rows": ["Ga 46 (4 O) 2.07 0.82 0.13", "Ga 70 (5 O) 2.36 0.19 0.51", "O 83 (InGa2) 2.40 0.27 0.55", "O 106 (Ga3) 2.79 -0.20 0.00", "O 80 (InGa2) 2.80 -0.18 0.01", "O 157 (Ga3) 2.87 -0.28 0.34", "O 112 (InGa2) 2.88 0.14 0.22", "O 91 (InGa2) 2.92 -0.09 0.29", "O 78 (InGa2) 2.96 -0.11 -0.12", "O 122 (Ga3) 3.01 -0.39 -0.60", "O 81 (Ga3) 3.04 0.46 0.11", "O 129 (Ga3) 3.06 0.80 0.21", "Ga 56 (4 O) 3.07 -0.32 0.16", "O 109 (Ga3) 3.22 0.20 0.12", "Ga 60 (5 O) 3.34 -0.09 -0.27", "O 89 (Ga3, was Ga2) 3.54 -0.36 0.43", "Ga 24 (4 O) 3.59 0.66 0.33", "Ga 19 (4 O) 3.59 0.04 0.08", "Ga 31 (5 O) 3.70 0.46 0.04", "O 168 (Ga3) 3.72 0.47 -0.14", "In 11 (6 O) 3.76 -0.13 0.25", "Ga 64 (5 O) 3.82 0.04 0.15", "In 7 (4 O, was 5 O) 3.83 0.68 0.44"]}, "initial-state_shifts_in_r²SCAN_of_the_cell's_107_O": {"mean_change_from_the_perfect_film_of_the_14_within_4_Å_eV": 0.16, "greatest_eV": {"here": 0.94, "at_the_same_sites_in_the_perfect_film": 0.94}, "number_over_+0.8_eV": {"here": 3, "at_the_same_sites_in_the_perfect_film": 2}}, "rough_addition_to_the_shifts_beside_the_defect_if_it_were_alone,_with_no_background_or_free_carriers,_as_a_point_charge_in_the_film's_calculated_static_permittivity_eV": 0.22, "mean_seconds_for_one_hole_on_16_vCPUs,_with_the_last_two_starting_from_r²SCAN's_orbitals": {"the start in PBEsol": 292, "r²SCAN": 434, "LAK": 492, "HSE06": 2860}, "run_times": ["r²SCAN ground state, with core levels and field gradients, in VASP, 2 runs (180 atoms): 642 to 717 s each on 16 vCPUs (Intel Xeon).", "single points with a core hole in r²SCAN, then LAK, then HSE06, in VASP, 2 runs (180 atoms): 3,922 to 4,238 s each on 16 vCPUs (AMD EPYC).", "LAK ground state, with core levels and field gradients, in VASP (180 atoms): 869 s on 16 vCPUs (AMD EPYC).", "HSE06 ground state, with core levels and field gradients, in VASP (180 atoms): 2,161 s on 16 vCPUs (Intel Xeon)."]}